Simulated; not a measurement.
{"material": "amorphous La₀.₆Sc₀.₄O₁.₅ on SiGe", "family": "amorphous insulators on silicon, germanium and other cubic channels", "design": {"channel": "SiGe", "host": "La", "guest": "Sc", "share": 0.4, "nitrogen": 0}, "what": "one cell of amorphous La₀.₆Sc₀.₄O₁.₅", "formula": "La24Sc16O60", "method": "Quenched from the melt with the learned potential PET-MAD, which also gave the vibrations, and relaxed with its cell in r²SCAN (our DFT code). The gap with vibrations is from one snapshot, so its difference from the gap at rest is noisy. A gap is at Γ. It passes over one filled level for every 20 anions, and up to as many empty ones that are spread over fewer than ten atoms. The optical permittivity is from r²SCAN in VASP.", "check_against_measurements": {"summary": "This method failed its check, against internal photoemission from one group on 12 channels and photoemission from seven groups on silicon. Between channels, a change in the insulator's conduction edge over the channel's valence edge was 0.68 eV off (root mean square), where 0.5 was allowed and predicting no change gives 0.70. A change of insulator was 0.69 eV off for electrons, against 0.64, and 0.87 for holes, against 0.92. Without silica, both were about twice as far off as predicting no change. Against internal photoemission, the conduction edges of insulators other than silica lay 0.5 eV too low on silicon, on average, and 0.5 eV too high on germanium. Barriers for holes were 0.7 eV too high on average, and Al₂O₃'s and HfO₂'s on silicon 0.9 to 2.3 eV too high. Nine of the alloy channels weren't compared, SiGe among them. The channel's gap, which the barrier for electrons subtracts, is unchecked, as are the density, the permittivity and the bonds.", "properties": {}}, "caveats": ["By our own rule, a cell is partly crystallised if its cations' strongest Bragg peak is over half a perfect crystal's. Glassy ones have 0.15 to 0.4 of it, and some lie between.", "The hybrid's gaps of these glasses can miss those of real films by about 2 eV either way. Silica's is 9.9 eV against a measured 8.9 (Afanas'ev and Stesmans, 2000)."], "quench_ps": 14.4, "partly_crystallised": false, "density_g_cm3": 5.398, "optical_permittivity_zz": 4.228, "gap_ev": {"r2scan": 3.689, "hse06": 4.692, "dielectric_dependent_pbe0": 5.322, "dielectric_dependent_pbe0_with_vibrations": 5.249}, "cations": {"La": {"anions_around": 6.708, "median_bond_angstrom": 2.473}, "Sc": {"anions_around": 5.562, "median_bond_angstrom": 2.091}}, "largest_force_left_ev_angstrom": 0.027, "structure_from_learned_potential": {"lattice_angstrom": [[11.512, 0.0, 0.0], [0.0, 11.512, 0.0], [0.0, 0.0, 11.512]], "sites_fractional": [["O", 0.7946, 0.7188, 0.8169], ["La", 0.4572, 0.4399, 0.9145], ["La", 0.5187, 0.0667, 0.2641], ["O", 0.3716, 0.0663, 0.1213], ["La", 0.3379, 0.8165, 0.5773], ["O", 0.0676, 0.2032, 0.5821], ["Sc", 0.7139, 0.5931, 0.8993], ["La", 0.4901, 0.057, 0.9331], ["O", 0.5797, 0.463, 0.0799], ["Sc", 0.584, 0.8152, 0.4147], ["La", 0.3692, 0.3465, 0.4819], ["O", 0.8156, 0.2292, 0.589], ["O", 0.2977, 0.5813, 0.9087], ["O", 0.2191, 0.7605, 0.7427], ["O", 0.0514, 0.1141, 0.1208], ["La", 0.318, 0.86, 0.1529], ["O", 0.5596, 0.2589, 0.9227], ["O", 0.9862, 0.6051, 0.5927], ["La", 0.9414, 0.1024, 0.7098], ["O", 0.076, 0.4003, 0.7442], ["O", 0.4212, 0.6168, 0.1767], ["La", 0.6638, 0.8654, 0.7272], ["O", 0.2142, 0.2341, 0.3172], ["O", 0.6651, 0.7082, 0.5325], ["O", 0.7763, 0.1663, 0.2938], ["O", 0.6223, 0.0867, 0.101], ["O", 0.3477, 0.4072, 0.6982], ["O", 0.5226, 0.9149, 0.558], ["O", 0.871, 0.9654, 0.0872], ["La", 0.2028, 0.5503, 0.6807], ["Sc", 0.0727, 0.7129, 0.345], ["Sc", 0.6772, 0.5426, 0.3587], ["O", 0.0947, 0.4014, 0.0865], ["O", 0.8376, 0.943, 0.6363], ["O", 0.5179, 0.2699, 0.2645], ["O", 0.0716, 0.1751, 0.8787], ["Sc", 0.1415, 0.3962, 0.3392], ["O", 0.8528, 0.5207, 0.9816], ["La", 0.1642, 0.0722, 0.4434], ["Sc", 0.9359, 0.1002, 0.9838], ["O", 0.3622, 0.8737, 0.9346], ["O", 0.4799, 0.7254, 0.714], ["O", 0.7286, 0.4145, 0.2603], ["Sc", 0.363, 0.6313, 0.3507], ["La", 0.9654, 0.3794, 0.5595], ["O", 0.3093, 0.1198, 0.8604], ["Sc", 0.8369, 0.6465, 0.5155], ["La", 0.2234, 0.5543, 0.1077], ["La", 0.9222, 0.7946, 0.9786], ["O", 0.6995, 0.9075, 0.3094], ["La", 0.6711, 0.2643, 0.7519], ["Sc", 0.4613, 0.4293, 0.2079], ["O", 0.1254, 0.8699, 0.0451], ["La", 0.0195, 0.8168, 0.6307], ["O", 0.1491, 0.7953, 0.4846], ["O", 0.9714, 0.3352, 0.3438], ["Sc", 0.5695, 0.6895, 0.1176], ["Sc", 0.8091, 0.7674, 0.2702], ["O", 0.1693, 0.4177, 0.5075], ["O", 0.1237, 0.9875, 0.6599], ["O", 0.8364, 0.2052, 0.8659], ["O", 0.5297, 0.8591, 0.1317], ["Sc", 0.9366, 0.1932, 0.246], ["La", 0.2343, 0.2094, 0.1116], ["O", 0.9826, 0.047, 0.3421], ["O", 0.5442, 0.2864, 0.5809], ["La", 0.5476, 0.5563, 0.616], ["O", 0.8982, 0.8017, 0.4434], ["La", 0.9076, 0.4793, 0.1882], ["La", 0.6809, 0.2805, 0.0977], ["Sc", 0.3923, 0.7221, 0.8634], ["La", 0.2188, 0.234, 0.7249], ["La", 0.6848, 0.2887, 0.4273], ["La", 0.1848, 0.9555, 0.8642], ["O", 0.8452, 0.6093, 0.3413], ["O", 0.304, 0.4623, 0.302], ["O", 0.3507, 0.6144, 0.5324], ["O", 0.6103, 0.0993, 0.4456], ["La", 0.979, 0.3661, 0.919], ["O", 0.6383, 0.477, 0.789], ["O", 0.3374, 0.1452, 0.5488], ["Sc", 0.6921, 0.9259, 0.0829], ["O", 0.9763, 0.7812, 0.212], ["O", 0.7522, 0.7464, 0.0934], ["O", 0.1953, 0.9621, 0.2734], ["O", 0.5139, 0.4897, 0.3993], ["La", 0.8101, 0.012, 0.4411], ["O", 0.348, 0.3833, 0.0786], ["O", 0.5797, 0.0772, 0.7355], ["O", 0.2265, 0.7047, 0.2616], ["O", 0.7469, 0.4863, 0.5191], ["Sc", 0.0444, 0.9504, 0.1898], ["O", 0.662, 0.9276, 0.9165], ["O", 0.5457, 0.6549, 0.9417], ["Sc", 0.5057, 0.0944, 0.5813], ["O", 0.9674, 0.9564, 0.8679], ["O", 0.4189, 0.7996, 0.3752], ["O", 0.6337, 0.6907, 0.2881], ["O", 0.8836, 0.2692, 0.0918], ["O", 0.0715, 0.5477, 0.2817]]}, "structure_after_r2scan": {"lattice_angstrom": [[11.743, 0.16, -0.253], [0.16, 11.777, -0.117], [-0.253, -0.117, 11.159]], "sites_fractional": [["O", 0.7817, 0.7251, 0.815], ["La", 0.46, 0.4458, 0.9116], ["La", 0.5073, 0.0709, 0.2713], ["O", 0.3347, 0.0652, 0.1654], ["La", 0.3295, 0.8256, 0.5682], ["O", 0.0668, 0.2039, 0.5811], ["Sc", 0.7094, 0.6063, 0.9067], ["La", 0.4886, 0.0628, 0.9205], ["O", 0.5796, 0.4385, 0.0852], ["Sc", 0.5755, 0.8217, 0.3836], ["La", 0.3795, 0.3697, 0.5145], ["O", 0.8223, 0.2625, 0.608], ["O", 0.303, 0.5918, 0.9024], ["O", 0.2382, 0.7724, 0.751], ["O", 0.0521, 0.0961, 0.1177], ["La", 0.3026, 0.8659, 0.1614], ["O", 0.5596, 0.2528, 0.9151], ["O", 0.9754, 0.6176, 0.6142], ["La", 0.9404, 0.1134, 0.7006], ["O", 0.0768, 0.4061, 0.7522], ["O", 0.4319, 0.5945, 0.1831], ["La", 0.6778, 0.8809, 0.7249], ["O", 0.1568, 0.2328, 0.2918], ["O", 0.6817, 0.7592, 0.5319], ["O", 0.7969, 0.1745, 0.2965], ["O", 0.61, 0.0768, 0.1019], ["O", 0.3371, 0.3926, 0.7276], ["O", 0.4549, 0.9564, 0.4552], ["O", 0.8627, 0.9638, 0.0759], ["La", 0.2045, 0.5586, 0.6874], ["Sc", 0.0976, 0.7219, 0.3322], ["Sc", 0.6818, 0.535, 0.3489], ["O", 0.0928, 0.4031, 0.0679], ["O", 0.8478, 0.9541, 0.6269], ["O", 0.5354, 0.2641, 0.267], ["O", 0.0627, 0.1774, 0.8804], ["Sc", 0.1434, 0.4008, 0.3418], ["O", 0.8504, 0.5258, 0.9787], ["La", 0.1722, 0.0851, 0.4401], ["Sc", 0.934, 0.0971, 0.9812], ["O", 0.3612, 0.8762, 0.9519], ["O", 0.4845, 0.767, 0.7098], ["O", 0.7418, 0.4067, 0.2598], ["Sc", 0.3708, 0.6038, 0.3578], ["La", 0.9677, 0.3964, 0.5624], ["O", 0.2946, 0.1203, 0.8854], ["Sc", 0.8363, 0.6605, 0.5165], ["La", 0.2289, 0.5446, 0.0988], ["La", 0.9202, 0.7947, 0.9722], ["O", 0.7147, 0.901, 0.2868], ["La", 0.6679, 0.2784, 0.7533], ["Sc", 0.464, 0.4132, 0.2084], ["O", 0.1222, 0.8675, 0.0455], ["La", 0.0254, 0.821, 0.6182], ["O", 0.1652, 0.7298, 0.5017], ["O", 0.9723, 0.3559, 0.3503], ["Sc", 0.5566, 0.6933, 0.1258], ["Sc", 0.8139, 0.7556, 0.2622], ["O", 0.168, 0.4182, 0.517], ["O", 0.1486, 0.9728, 0.629], ["O", 0.8259, 0.1925, 0.8642], ["O", 0.51, 0.8506, 0.1905], ["Sc", 0.9616, 0.2029, 0.2538], ["La", 0.2158, 0.2119, 0.0845], ["O", 0.9899, 0.0511, 0.3426], ["O", 0.5495, 0.275, 0.5791], ["La", 0.5632, 0.6037, 0.6061], ["O", 0.9169, 0.7996, 0.4328], ["La", 0.9125, 0.4812, 0.1874], ["La", 0.6886, 0.2656, 0.1035], ["Sc", 0.3924, 0.7358, 0.8592], ["La", 0.2151, 0.2418, 0.7307], ["La", 0.6918, 0.2868, 0.428], ["La", 0.1839, 0.9519, 0.8657], ["O", 0.8452, 0.6049, 0.3413], ["O", 0.3081, 0.4429, 0.3091], ["O", 0.3637, 0.5704, 0.5608], ["O", 0.6337, 0.095, 0.454], ["La", 0.9648, 0.3657, 0.9112], ["O", 0.6338, 0.488, 0.7881], ["O", 0.3328, 0.1713, 0.5518], ["Sc", 0.6936, 0.9252, 0.0897], ["O", 0.9698, 0.7729, 0.1923], ["O", 0.7407, 0.7441, 0.0823], ["O", 0.1614, 0.9014, 0.3095], ["O", 0.5244, 0.4835, 0.3954], ["La", 0.8167, 0.0073, 0.4222], ["O", 0.3444, 0.3771, 0.071], ["O", 0.561, 0.0599, 0.7215], ["O", 0.2498, 0.6932, 0.2582], ["O", 0.7411, 0.5157, 0.5231], ["Sc", 0.0315, 0.9431, 0.1941], ["O", 0.6381, 0.9196, 0.9212], ["O", 0.5384, 0.6535, 0.9469], ["Sc", 0.4991, 0.1028, 0.5635], ["O", 0.9724, 0.9534, 0.8571], ["O", 0.4566, 0.7269, 0.4399], ["O", 0.6437, 0.6865, 0.2854], ["O", 0.8949, 0.2653, 0.0917], ["O", 0.0832, 0.5533, 0.2721]]}, "run_times": ["r²SCAN and HSE06 on the channel's crystal in our DFT code (8 atoms): 40 s on 16 vCPUs (AMD EPYC).", "melt, quench and vibrations of the glass with PET-MAD, 6 runs (100 atoms): 939 to 1,345 s each on 4 vCPUs (Intel Xeon).", "r²SCAN relaxation of the glass in our DFT code, 6 runs (100 atoms): 107 to 653 s each on 16 vCPUs (AMD EPYC, Intel Xeon).", "levels of the glass in our DFT code, once with HSE06 and twice with dielectric-dependent PBE0, 6 runs (100 atoms): 253 to 316 s each on 16 vCPUs (AMD EPYC).", "melt and quench of the insulator on the channel with PET-MAD, 10 runs (214 atoms): 508 to 1,032 s each on 16 vCPUs (AMD EPYC, Intel Xeon).", "r²SCAN relaxation of the stack in our DFT code, 10 runs (214 atoms): 209 to 1,281 s each on 16 vCPUs (AMD EPYC, Intel Xeon)."]}